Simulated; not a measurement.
{"formula": "MnFeGe", "space_group": "P-3m1", "property": "dilute substitutional solute", "of": {"solute": "Sb"}, "method": {"name": "r²SCAN supercell, relaxed in a fixed cell and corrected for its strain", "program": "dft", "known_error": "In pure non-magnetic metals, plain r²SCAN missed 22 measured heats of solution by 0.13 eV on average and up to 0.5, 32 changes of volume by 0.6 Å³ and up to 3.8, with transition metals' the worst, and 18 bindings with a vacancy by 0.07 eV and up to 0.2, and all three heats at saturation were 0.3 to 0.7 eV too high; no compound was checked; no magnet was checked in this functional."}, "notes": ["One atom of Sb took the place of one of Ge or Mn or Fe in a ferrimagnetic supercell of 72 atoms that repeats every 9.8 Å, and the atoms were relaxed in the fixed cell. Each of four unlike sites was calculated.", "An element's sites are numbered in the order in which the structure lists them.", "The remaining notes are on the crystal's structure and ground state.", "r²SCAN puts the magnetic metals Cr, Fe and Co too low in energy beside many of their compounds, so one that has been made can seem unstable, most of all where that element is among its competing phases.", "r²SCAN can give a metal moments that are too large, or that the real one lacks, and can choose the wrong order.", "r²SCAN's large moments on Mn made several metals' volumes over 5% too large in our tests."], "caution": "The crystal's structure or ground state is in some doubt; see the notes after the results.", "structure": {"cell": {"a": 4.132, "c": 5.325}, "sites": [["Mn", "1a", 0, 0, 0], ["Mn", "1b", 0, 0, 0.5], ["Fe", "2d", "1/3", "2/3", 0.2014], ["Ge", "2d", "1/3", "2/3", 0.7387]], "relaxed_in": "r²SCAN", "starting_structure": "a calculated one from the Open Quantum Materials Database"}, "values": {"replaces": "Ge", "heat_of_solution_from_its_element_eV": 0.59, "chemical_potential_of_the_replaced_atom_for_that_heat_from_its_element_eV": -0.2, "heat_of_solution_at_saturation_eV": 0.86, "change_of_volume_Å3_per_solute_atom": 9.6}, "ground_state": {"method": "r²SCAN", "program": "dft", "energy_above_hull_meV_per_atom": 97, "magnetic_order": "ferrimagnetic"}, "notes_on_the_results": {"notes": ["Its heat of solution on Ge is 0.59 eV, counted from rhombohedral Sb (space group R-3m). By these energies the host lies above a mixture of other phases, and so can't grow in equilibrium. The conditions that those would set stand in for its growth, and of them the one that favours the solute most is taken, with a chemical potential, counted from the element at 0 K, of −0.20 eV for Ge, in equilibrium with solid Fe₃Ge from the Materials Project and solid Fe₉Ge (structure by analogy). The heat would be 2.22 eV on Mn2, 2.25 eV on Fe and 2.74 eV on Mn1, in the growth that favours each. So those differences needn't be site preferences. The Sb prefers the site of Ge to that of Fe by 1.73 eV where the host is grown poorest in Ge, and the site of Ge to that of Mn2 by 1.43 eV where it is poorest in Mn or Fe. At saturation the heat on Ge is 0.86 eV, with chemical potentials, counted from the elements at 0 K, of −0.27 eV for Sb and −0.20 eV for Ge, in equilibrium with solid Fe₃Ge from the Materials Project, solid Mn₄FeGe₃ from the Materials Project, solid MnSb from the Materials Project and solid Fe₉Ge (structure by analogy). That heat depends on how stable solid Fe₉Ge really is, for which only a predicted structure was used. The higher the heat at saturation, the less dissolves. The host lies 86 meV per atom above its competing phases of other formulas, and is taken as level with them for the chemical potentials, which is a convention: setting them by the host and some of those phases could move a heat by many times that much.", "With the Sb on Ge, relaxing moves the nearest atoms: 5 Fe by 0.07 Å outwards on average; 6 Mn by 0.07 Å outwards on average. The Sb ends 0.09 Å off the site, and as nearest neighbours has 5 Fe at 2.51 to 2.78 Å and 6 Mn at 2.77 to 2.84 Å. By the cell's stress and the host's bulk modulus, each atom of Sb would swell the crystal by 9.6 Å³, or 73% of a mean atom's volume. For the fixed cell's strain, 0.02 eV has been taken off its energy there. For a large misfit, larger cells changed the heats by up to 0.2 eV in our three tests, and may change them by more. The Sb has next to no moment. It changes the crystal's net moment by +0.23 μB.", "On Mn2 the Sb would change the volume by +15.7 Å³, and has 2 Mn at 2.75 Å, 6 Fe at 2.89 Å and 6 Ge at 2.89 Å. On Fe it would change the volume by +22.2 Å³, and has 6 Mn at 2.68 to 2.96 Å, 5 Ge at 2.73 to 3.32 Å and 3 Fe at 2.85 Å. On Mn1 it would change the volume by +12.3 Å³, and has 6 Fe at 2.59 Å, 2 Mn at 2.70 Å and 6 Ge at 2.93 Å.", "No site between the atoms was calculated. Each cell was relaxed again after the Sb had been pushed 0.3 Å off its place, so that no symmetry could hold it. That gained no more than 0.02 eV. A lower form may still have been missed. Zero-point motion and the entropy of vibrations are left out.", "The remaining notes are on the crystal's structure and ground state.", "The crystal's relaxation began in space group P6_3/mmc with 6 atoms in the primitive cell, and didn't keep that symmetry.", "The crystal lies 97 meV per atom above another structure of this formula, one built by analogy with a form of MnNiGe, in space group Pnma.", "Against the structure on which the magnetic orders were first compared, the lowest one's relaxation strains the crystal by up to 1.3% and shifts atoms by up to 0.26 Å."]}, "run_times": {"this_property": ["Choice of a supercell: 3 s on 16 vCPUs (AMD EPYC).", "r²SCAN single point (6 atoms, 1,920 k-points, spin-polarised): 42 s on 16 vCPUs (AMD EPYC).", "r²SCAN single point, 6 runs (spin-polarised): from 36 s (6 atoms, 1,920 k-points) to 7.0 min (72 atoms, 160 k-points) on 16 vCPUs (AMD EPYC), summing to 23 min.", "r²SCAN relaxation in a fixed cell, 12 runs (72 atoms, 3×3×3 k-mesh, spin-polarised): from 80 s (5 steps) to 8.1 min (6 steps) on 16 vCPUs (AMD EPYC), summing to 45 min.", "Together these used 18 vCPU-hours.", "Its runs, timed or not, include those on the perfect crystal, but not any shared ones behind its elements' energies and its competing phases."]}}